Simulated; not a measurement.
{"formula": "Ga2AlTe3", "space_group": "C2/m", "property": "dielectric response", "method": {"name": "r²SCAN perturbation theory for the field, and r²SCAN+rVV10 finite displacements for the vibrations, at 0 K", "program": "dft", "known_error": "In our tests against measurements, in r²SCAN, electronic permittivities of main-group and closed-shell compounds were typically 4% too high (65 crystals), and static ones under 20 were 4% off (85, mostly measured at room temperature)."}, "notes": ["In our tests on crystals that have gaps under 1.5 eV and no Pb or Bi, the electronic permittivity was up to 40% off.", "The indices and the reflectance, at normal incidence, hold well below the gap and above the vibrations, and the polarisability is by Clausius and Mossotti's relation. A single permittivity is a mean over directions, and the single index and the reflectance follow from the mean electronic permittivity. The principal indices are listed lowest first, and the birefringence is their spread.", "Tensors have x along a and y in the plane of a and b, and a Born tensor is that of the atom at its site's listed position, with a row for each direction of the field. An element's sites are numbered in the structure's order.", "The listed frequencies are harmonic, at Γ and transverse, with each degenerate set given once. Stability away from Γ wasn't calculated.", "The values leave out spin–orbit coupling.", "The remaining notes are on the crystal's structure and ground state.", "The gap in r²SCAN+rVV10 is typically 20 to 30% too narrow, by our tests."], "caution": "Some of these results are doubtful; see the notes after them.", "values": {"static_permittivity": 9.92, "electronic_permittivity": 8.1, "ionic_permittivity": 1.82, "refractive_index": 2.85, "principal_refractive_indices": [2.648, 2.913, 2.967], "birefringence": 0.319, "reflectance_below_the_gap": 0.23, "electronic_polarisability_Å3_per_formula_unit": 31.0, "static_permittivity_tensor": [[8.18, 0, 1.53], [0, 11.5, 0], [1.53, 0, 10.1]], "electronic_permittivity_tensor": [[7.39, 0, 0.64], [0, 8.8, 0], [0.64, 0, 8.11]], "born_charges_e": [{"site": "Ga1", "mean": 1.65, "tensor": [[0.85, 0, 0.57], [0, 2.2, 0], [0.25, 0, 1.9]]}, {"site": "Ga2", "mean": 1.7, "tensor": [[1.17, 0, 0.52], [0, 2.32, 0], [0.72, 0, 1.6]]}, {"site": "Al", "mean": 1.55, "tensor": [[1.08, 0, 0.4], [0, 1.94, 0], [0.42, 0, 1.62]]}, {"site": "Te1", "mean": -1.67, "tensor": [[-1.2, 0, -0.48], [0, -1.96, 0], [-0.93, 0, -1.84]]}, {"site": "Te2", "mean": -1.57, "tensor": [[-0.94, 0, -0.37], [0, -2.23, 0], [-0.33, 0, -1.54]]}, {"site": "Te3", "mean": -1.66, "tensor": [[-0.97, 0, -0.64], [0, -2.27, 0], [-0.13, 0, -1.74]]}], "infrared_active_frequencies_cm-1": [45, 55, 70, 92, 99, 116, 160, 167, 175, 190, 210, 219, 251, 277, 299], "permittivity_that_each_adds": [0.0, 0.0, 0.0, 0.01, 0.0, 0.0, 0.06, 0.1, 0.53, 0.72, 0.06, 0.02, 0.26, 0.0, 0.04], "other_optical_frequencies_cm-1": [41, 43, 54, 57, 67, 70, 79, 109, 118, 152, 167, 176, 188, 212, 254, 283, 303, 420], "highest_polar_longitudinal_frequency_cm-1": 302}, "structure": {"cell": {"a": 17.677, "b": 4.084, "c": 10.559, "beta": 104.22}, "sites": [["Ga", "4i", 0.1392, 0, 0.4196], ["Ga", "4i", 0.2412, 0, 0.3027], ["Al", "4i", 0.4349, 0, 0.9146], ["Te", "4i", 0.1576, 0, 0.0552], ["Te", "4i", 0.1597, 0, 0.6764], ["Te", "4i", 0.4568, 0, 0.6706]], "relaxed_in": "r²SCAN+rVV10", "starting_structure": "a calculated one from the Open Quantum Materials Database"}, "ground_state": {"method": "r²SCAN+rVV10", "program": "dft", "energy_above_hull_meV_per_atom": 11, "magnetic_order": "none"}, "notes_on_the_results": {"notes": ["Light that passes straight through the layers has indices of 2.913 and 2.967, which differ by 0.054. The least direct gap is only 1.26 eV in r²SCAN+rVV10, whose gaps are usually too narrow, so the electronic permittivity and the figures that grow with it may be too large. In our tests r²SCAN's ε∞ was 7% above measurement in GaAs, but 29% in Cu₂O, whose band edge has d states.", "For a field straight across the layers the static permittivity is 7.34. Of the 1.82 that the ions add to the mean permittivity, 0.72 comes from the vibration at 190 cm⁻¹ (kinetic energy 54% Ga, 31% Te and 16% Al), 0.53 from that at 175 cm⁻¹ (64% Ga and 36% Te) and 0.26 from that at 251 cm⁻¹ (84% Al and 16% Te). The polar vibrations' mean frequency, weighted by what each adds and taken over inverse squares, is 192 cm⁻¹. That leaves out those under 167 cm⁻¹, which together add only 0.09.", "The lowest optical vibration's kinetic energy is 66% Te and 33% Ga, and the highest one's 99% Al.", "The structure's symmetry forbids piezoelectricity.", "The remaining notes are on the crystal's structure and ground state.", "The crystal lies 11 meV per atom above another structure of this formula, one from OQMD in space group C2/m too but with its atoms arranged differently."]}, "run_times": {"this_property": ["r²SCAN+rVV10 finite-difference Γ-point phonons with their ground state (12 atoms, 60 k-points): 60 s on 16 vCPUs (AMD EPYC).", "r²SCAN DFPT permittivity and Born charges with their ground state (12 atoms, 60 k-points, 400-point k-mesh for the density and further k-points of its own for the field's response): 90 s on 16 vCPUs (AMD EPYC).", "Together these used 40 vCPU-minutes."]}}